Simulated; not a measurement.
{"formula": "Y6C3SeS2", "space_group": "C2/m", "property": "refractive index and optical absorption", "method": {"name": "r²SCAN by independent particles, moved to HSE06's gap, without excitons, local fields, phonons or spin–orbit coupling", "program": "dft", "known_error": "In our tests on 54 crystals with direct gaps over 1.2 eV, it missed the refractive index measured below the gap by 3% on average, while Abbe numbers were about a quarter too high, and absorption near the edge was often only half the measured."}, "notes": ["Coordinates of k are in the reciprocal axes of the conventional cell."], "caution": "The crystal's structure or ground state is in some doubt; see the notes after the results.", "structure": {"cell": {"a": 16.783, "b": 3.737, "c": 7.743, "beta": 106.1}, "sites": [["Y", "4i", 0.1588, 0, 0.1048], ["Y", "4i", 0.1773, 0, 0.5625], ["Y", "4i", 0.4907, 0, 0.777], ["C", "2a", 0, 0, 0], ["C", "4i", 0.3325, 0, 0.6681], ["Se", "2c", 0, 0, 0.5], ["S", "4i", 0.3332, 0, 0.1664]], "relaxed_in": "r²SCAN", "starting_structure": "a calculated one from the Alexandria database"}, "values": {"refractive_index_at_long_wavelengths": 3.55, "electronic_permittivity": 12.6, "refractive_index_at_589_nm": 3.21, "refractive_index_at_589_nm_by_polarisation": {"along b": 3.13, "at 49° from a": 3.13, "at 33° from c": 3.38}, "birefringence_at_long_wavelengths": 0.31, "birefringence_at_589_nm": 0.253, "abbe_number": null, "onset_of_direct_absorption_at_1_per_μm_eV": 0.72, "onset_above_band_gap_eV": 0.3, "onset_of_direct_absorption_at_10_per_μm_eV": 1.07, "direct_absorption_at_589_nm_per_μm": 24, "efficiency_of_an_ideal_solar_cell_0.5_μm_thick_by_direct_absorption_percent": 9.1}, "ground_state": {"method": "r²SCAN", "program": "dft", "energy_above_hull_meV_per_atom": 5, "magnetic_order": "none"}, "notes_on_the_results": {"notes": ["Every transition is moved up by 0.31 eV, which makes the least direct gap 0.66 eV, as in HSE06. The band gap in HSE06 is 0.41 eV, and without phonons nothing is absorbed between the two.", "The transition across r²SCAN's least direct gap, at a point near k = (0.49, 0, 0.02), is weak: its Kane energy 2|p|²/m is 0.01 eV, as a mean over polarisations. The first transition at that point whose mean Kane energy is 1 eV or more lies 0.18 eV higher.", "Some polarisation reaches 1 per μm at 0.71 eV, and at 0.95 eV all of them do, a spread of 0.24 eV. The first polarisation lies along b and the last at 34° from c, 90° apart.", "Up to 8 eV, the mean ε₂, smoothed by 0.1 eV, has peaks of 7.6 at 2.4 eV, 7.8 at 5.4 eV, 9.0 at 6.3 eV and 8.5 at 7.3 eV.", "Light of 589 nm lies above the direct gap, so the index there is the real part of a complex one, which we haven't tested and which can change fast with the wavelength. The mean index doesn't rise from 656 nm to 486, where it is 3.29 and 2.93, so it has no Abbe number.", "Sunlight (AM1.5G) offers 66.9 mA/cm² above the band gap of 0.41 eV, of which a film 500 nm thick on a mirror, with no reflection at its front, absorbs 59.7 by direct transitions. With only the radiative loss of a perfect absorber with that gap, a film's efficiency would be 9.1%.", "The onsets share the error of HSE06's gap. In our tests on 27 semiconductors to which it gave under 1 eV, HSE06 missed the measured gap by 0.2 eV on average.", "The remaining notes are on the crystal's structure and ground state.", "In r²SCAN, a gap as narrow as this crystal's is often half the real one, or less."]}, "run_times": {"this_property": ["HSE06 single point with band energies, 3 runs (12 atoms, 80 k-points): from 30 s (bands at 1 k-point) to 36 s (bands at 10 k-points) on 16 vCPUs (AMD EPYC), summing to 99 s.", "r²SCAN single point with independent-particle optics (12 atoms, 160 k-points, 80-point k-mesh for the optics, 129 bands, k·p interpolation between the k-points): 1.7 min on 4 vCPUs (AMD EPYC).", "r²SCAN single point with independent-particle optics (12 atoms, 160 k-points, 1 k-point for the optics, 45 empty bands): 34 s on 4 vCPUs (AMD EPYC).", "Together these used 36 vCPU-minutes."]}}